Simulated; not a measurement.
{"formula": "La4N2Te2Se", "space_group": "C2/m", "property": "band gap under pressure", "method": {"name": "r²SCAN+rVV10, from cells of slightly less and more volume with the shape and atoms relaxed, at 0 K", "program": "dft", "known_error": "In our tests of r²SCAN on nine mostly stiff crystals without moments, the gap's dE/d ln V was on average 1.0 eV from the measured one and its dE/dP 7 meV per GPa, though a soft crystal's error per GPa can be many times that."}, "notes": ["The slopes leave out spin–orbit coupling, which can change them.", "The remaining notes are on the crystal's structure and ground state.", "Without spin–orbit coupling, a narrow gap in r²SCAN+rVV10 of a compound of Sb, Te, Hg or Tl can be too wide as well as too narrow."], "values": {"gap_slope_with_pressure_meV_per_GPa": -47.9, "gap_slope_with_log_volume_eV": 2.51, "least_direct_gap_slope_with_log_volume_eV": 2.51, "hydrostatic_bulk_modulus_GPa": 52.5}, "structure": {"cell": {"a": 16.084, "b": 4.196, "c": 7.754, "beta": 110.34}, "sites": [["La", "4i", 0.2117, 0, 0.155], ["La", "4i", 0.4591, 0, 0.2396], ["N", "4i", 0.3265, 0, 0.0234], ["Te", "4i", 0.1318, 0, 0.5354], ["Se", "2a", 0, 0, 0]], "relaxed_in": "r²SCAN+rVV10", "starting_structure": "a calculated one from the Alexandria database"}, "ground_state": {"method": "r²SCAN+rVV10", "program": "dft", "energy_above_hull_meV_per_atom": 5, "band_gap_eV": 0.97, "band_gap_with_spin_orbit_eV": 0.87, "magnetic_order": "none"}, "notes_on_the_results": {"notes": ["With 2% less and more volume (steps of 0.02 in ln V), and the shape and atoms relaxed, the pressure changes by +1.11 and −0.99 GPa, which is a bulk modulus of 52.5 GPa. Each 1% of volume changes a by 0.38%, b by 0.28% and c by 0.33%, and the angles too.", "The r²SCAN+rVV10 gap changes by −51 meV when squeezed and by +50 meV when stretched, so dE/d ln V is 2.51 eV and dE/dP is −47.9 meV per GPa.", "The gap stays direct, so the least direct gap has nearly the same slope."]}, "run_times": {"this_property": ["r²SCAN+rVV10 relaxation in a fixed cell, 7 runs (9 atoms, 160 k-points): from 14 s (3 steps) to 27 s (5 steps) on 16 vCPUs (AMD EPYC), summing to 2.3 min.", "r²SCAN+rVV10 single point with band energies, 2 runs (9 atoms, 96 k-points, bands at 44 k-points): 9 s each on 16 vCPUs (AMD EPYC).", "r²SCAN+rVV10 single point with band energies (9 atoms, 36 k-points, bands at 44 k-points): 15 s on 4 vCPUs (AMD EPYC).", "Together these used 43 vCPU-minutes."]}}